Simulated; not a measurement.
{"formula": "Tl4CaU3O12", "space_group": "Im-3m", "property": "effective masses", "method": {"name": "r²SCAN without spin–orbit coupling or phonons, as the bare bands' conductivity masses, averaged over each edge's carriers at 300 K", "program": "The DFT code and BoltzTraP2 26.3.1"}, "notes": ["The distance to the next band is the least at one k-point, among the states within 0.1 eV of the edge.", "Spin–orbit coupling splits a degenerate valence top, and in our tests on nine cubic crystals made the holes' density-of-states mass 1.8 times lighter.", "The calculated cell is nearly 4 copies of a smaller one. That folds the bands, so the next band can be the same one, brought from another wavevector.", "In reality an actinide's 5f bands are much changed by spin–orbit coupling and by correlation, which are left out, so the figures for any edge that is made of them are only a rough guide.", "The remaining notes are on the crystal's structure and ground state.", "Where empty 5f levels set the gap, that in r²SCAN can be far narrower than a hybrid functional's, and we haven't tested it against measurement.", "With spin–orbit coupling a gap in r²SCAN is usually too narrow, so it needn't be nearer the real one than the gap without."], "caution": "Some of these results are doubtful; see the notes after them.", "structure": {"cell": {"a": 8.67}, "sites": [["Tl", "8c", 0.25, 0.25, 0.25], ["Ca", "2a", 0, 0, 0], ["U", "6b", 0, 0.5, 0.5], ["O", "12d", 0.25, 0, 0.5], ["O", "12e", 0.2751, 0, 0]], "relaxed_in": "r²SCAN", "starting_structure": "a calculated one from the Alexandria database"}, "values": {"electron_mass_mₑ": 6.2, "electron_density_of_states_mass_mₑ": 6.8, "effective_density_of_conduction_states_at_300_K_per_cm3": 4.4e+20, "distance_to_the_next_conduction_band_eV": 0.0, "hole_mass_mₑ": 0.99, "hole_density_of_states_mass_mₑ": 2.2, "effective_density_of_valence_states_at_300_K_per_cm3": 8.1e+19, "distance_to_the_next_valence_band_eV": 0.0}, "ground_state": {"method": "r²SCAN", "program": "dft", "energy_above_hull_meV_per_atom": 7, "magnetic_order": "none"}, "notes_on_the_results": {"notes": ["Two bands meet at the conduction bottom, to within 5 meV.", "Three bands meet at the valence top, to within 5 meV."], "on_the_method": {"known_error": "We have no test on bands as narrow as its electrons', whose masses depend strongly on the functional, and whose real carriers often hop as small polarons."}}, "run_times": {"this_property": ["r²SCAN single point with band energies (20 atoms, 3×3×3 k-mesh, bands at 16 k-points): 18 s on 4 vCPUs (Intel Xeon).", "r²SCAN single point with band energies, 5 runs (20 atoms, 3×3×3 k-mesh): from 7 s (bands at 50 k-points) to 43 s (bands at 320 k-points) on 16 vCPUs, summing to 1.8 min.", "BoltzTraP2, band interpolation and Boltzmann transport (20 atoms, 9 bands, 176 irreducible k-points): 9 s on 4 vCPUs (AMD EPYC).", "Together these used 31 vCPU-minutes."]}}